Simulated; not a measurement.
{"formula": "Ga2AsP", "space_group": "I-42d", "property": "self-trapping of a carrier as a small polaron", "of": {"carrier": "electron"}, "method": {"name": "r²SCAN supercell at one k-point, searched from several distortions in PBEsol, with the carrier's self-interaction avoided by taking its energy from an orbital of the distorted, neutral cell and its forces from a run with a twentieth of it", "program": "VASP 6.6.1, with our DFT code for the permittivities", "known_error": "In 34 cases in oxides and halides, of which only three were free holes, it agreed with measurement on whether a carrier traps itself."}, "notes": ["A starting distortion around a single atom was calculated for Ga, and for no other element.", "The remaining notes are on the crystal's structure and ground state.", "The gap in r²SCAN is typically 20 to 30% too narrow, by our tests."], "values": {"trapping_energy_eV": 0.0}, "structure": {"cell": {"a": 5.558, "c": 11.104}, "sites": [["Ga", "8d", 0.2621, 0.25, 0.125], ["As", "4a", 0, 0, 0], ["P", "4b", 0, 0, 0.5]], "relaxed_in": "r²SCAN", "starting_structure": "a calculated one from the Alexandria database"}, "ground_state": {"method": "r²SCAN", "program": "our DFT code", "energy_above_hull_meV_per_atom": 3, "magnetic_order": "none"}, "notes_on_the_results": {"notes": ["The supercell has 48 atoms, and its images lie 10.4 Å apart. In that cell, at one mean-value k-point, away from Γ, VASP relaxed two starting distortions with PBEsol, in which none bound the electron, and then the likeliest of them with r²SCAN. In r²SCAN, at that k-point, the undistorted cell's lowest empty orbital is 69% on Ga, 20% on As and 11% on P, counting only what lies within spheres about the atoms, which would miss much of it if it is s-like.", "No self-trapped electron was found. From the likeliest starting structure it spread too far to count as localised in both functionals, even when the forces that it exerts on the atoms were artificially increased. So the trapping energy is given as 0. A large polaron, wider than the cell, isn't ruled out.", "The remaining notes are on the crystal's structure and ground state.", "An estimate puts this formula's other structure higher. It rests on a stored DFT result in our DFT code's r²SCAN+rVV10, shifted by a fit to the scale of our DFT code's r²SCAN. Only the shift depends on a structure that a learned potential relaxed."]}, "run_times": {"this_property": ["Our DFT code, r²SCAN single point (8 atoms, 75 k-points): 8 s on 4 vCPUs (Intel Xeon).", "Our DFT code, r²SCAN DFPT Γ-point phonons, permittivity and Born charges with their ground state (8 atoms, 5×5×5 k-mesh, 8×8×8 k-mesh for the density and further k-points of its own for the field's response): 42 s on 16 vCPUs (AMD EPYC)."]}}